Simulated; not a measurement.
{"formula": "GdVB4", "space_group": "Pbam", "property": "Bader charges", "method": {"name": "r²SCAN, with Bader's analysis of the density", "program": "our DFT code", "known_error": "In our tests on over 100 crystals, our DFT code's and VASP's mean charges of an element differed by 0.01 e in the median, and by about 0.3 e at most, in perchlorates, where our DFT code's match a calculation with all the electrons."}, "notes": ["Sites are numbered by element in the order of the structure's list, and are given only where an element's atoms differ by 0.05 e or more.", "A Bader charge is not an oxidation state: in a salt it's usually smaller, and in an alloy it also counts how the atoms share the space.", "Our own script averages the atoms' charges, and gives any maximum of the density on a bond between two like atoms of a non-metal or metalloid to those atoms.", "Electrons between the atoms, as in an electride, count as an atom's unless the density has a maximum there.", "The remaining notes are on the crystal's structure and ground state.", "r²SCAN can choose the wrong magnetic order in a metal."], "caution": "The crystal's structure or ground state is in some doubt; see the notes after the results.", "structure": {"cell": {"a": 6.027, "b": 11.67, "c": 3.466}, "sites": [["Gd", "4g", 0.1235, 0.1515, 0], ["V", "4g", 0.1259, 0.4177, 0], ["B", "4h", 0.0236, 0.6911, 0.5], ["B", "4h", 0.114, 0.5469, 0.5], ["B", "4h", 0.1374, 0.9673, 0.5], ["B", "4h", 0.2162, 0.8149, 0.5]], "relaxed_in": "r²SCAN", "starting_structure": "a calculated one from the Materials Project"}, "values": {"mean_charges_e": {"Gd": 1.59, "V": 1.14, "B": -0.68}, "charges_of_unlike_sites_e": {"B1": -0.67, "B2": -0.75, "B3": -0.65, "B4": -0.67}, "mean_basin_volumes_Å3": {"Gd": 14.3, "V": 9.2, "B": 9.4}}, "ground_state": {"method": "r²SCAN", "program": "our DFT code", "energy_above_hull_meV_per_atom": 7, "magnetic_order": "ferromagnetic", "kind_of_order_is_decided_in_this_method": false}, "notes_on_the_results": {"notes": ["The remaining notes are on the crystal's structure and ground state.", "The magnetic order is undecided, since the lowest states are too close to rank with confidence."]}, "run_times": {"this_property": ["Our DFT code, r²SCAN single point with Bader charges (24 atoms, 384 k-points, spin-polarised): 78 s on 16 vCPUs (AMD EPYC)."]}}